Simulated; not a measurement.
{"material": "amorphous SiO₂/largely crystalline HfO₂ with an oxide layer of Gd, at 3.6×10¹⁴ cations/cm²", "family": "thinner and thicker dipole layers between amorphous silica and largely crystalline hafnia", "design": {"dopant": "Gd", "codopant": null, "share": 50, "cations": 4}, "added_cations_1e14_per_cm2": {"Gd": 3.63}, "method": "Learned potentials made this structure. NEP89 quenched the two films, and PET-MAD relaxed them, and then, with every mass set to 25 u, melted the middle of the stack at 5000 K, held it at 3200 K for 4.5 ps, cooled it to 1400 K in 9 ps and then to 100 K, and relaxed it. r²SCAN in VASP at 420 eV (PAW, Γ point, dipole correction) then relaxed it for up to 12 steps, towards 0.12 eV/Å. Atoms tagged 0 stayed where the potentials put them, and those tagged 2 moved as one body. A threshold shift is the vacuum step of a blank, which is the same stack with a layer of HfO₂, less this stack's. The learned potential is poor for open 4f shells, so it melted Y in place of Gd, and only the DFT relaxation tells the two apart. There Gd is trivalent, with its 4f electrons held in the core, so their levels are left out of the gap. Our DFT code has no PAW file of Eu, Gd or Yb with 4f in the core, so VASP calculated these cells. The undoped ones are our DFT code's. The blank's layer has as many cations as this one. What HSE06 adds to the blank is taken from a blank with eight. No cell was tested for whether bonds still join the silica to the hafnia.", "check_against_measurements": "At this dose the method failed its check. With La, Al and Y, mean shifts from the blank were 0.165 V off, where predicting no shift gives 0.166, though the three came out in the measured order. From the stack with no layer, which wasn't the check's zero, they were 0.05 V off. The measured values were interpolated or scaled from other doses, and the other elements and quantities are unchecked at this one. Measured with Gd alone, in other stacks: about −0.35 V from a cap of unknown dose, though +0.11 V without the gate's silicon overlayer (Caraveo-Frescas et al., Applied Physics Letters, 2012).", "limits": "There is no silicon channel, gate metal or fixed charge, and the layer was put at the interface by hand. The potentials have no explicit long-range electrostatics. PET-MAD's energies favour large dipoles more than r²SCAN's do, so it probably exaggerates differences between layers. The slab's free faces can set its gap. The melt's height is fixed by an assumed volume for each oxide, which the added thickness mostly repeats.", "note": "This is one small glass. Its step scatters from glass to glass by 0.6 to 1.2 V, depending on the layer, so only the mean of many is a prediction. A state's shares are of its weight inside VASP's PAW spheres, and another division would give other shares.", "zero_of_the_shifts": "The blank only adds HfO₂ to HfO₂, which should shift nothing, yet its vacuum step lies 0.21 ± 0.05 V from that of the stack with no layer, for an unknown cause. So the zero of these shifts is unsure by about that much, and those from the blank were mostly more negative than the measured ones.", "threshold_shift_of_all_cells_V": {"mean": -0.266, "standard_error": 0.08, "cells": 127, "mean_from_the_stack_with_no_layer": -0.051}, "r2SCAN": {"vacuum_step_hafnia_less_silica_eV": -0.921, "slab_gap_eV": 4.417, "highest_filled_state_shares": {"O": 0.95, "Si": 0.0, "Hf": 0.05, "Gd": 0.0}, "lowest_empty_state_shares": {"O": 0.19, "Si": 0.0, "Hf": 0.76, "Gd": 0.05}, "threshold_shift_V": 0.228, "largest_force_left_eV_per_angstrom": 0.106, "dopants": {"Gd": {"effective_coordination_number": 5.64, "oxygen_bond_angstrom": 2.305, "share_of_its_oxygens_on_Si": 0.25, "share_of_its_oxygens_on_Hf": 0.85}}, "Si_O_Si_bridges": 44, "oxygens_on_one_Si": 8, "O_O_bonds": 0}, "structure_from_the_learned_potentials": {"cell_angstrom": [10.5, 10.5, 28.0], "elements": "O Si O O Si O O O O O O O Si Si O O Si Si O O Si O O O O O O Si Si O Si Si O Si Si Si O Si O O O Si Si O O O O O Si Si O O Si Si O O O O O O Si O O O O Si O O O O Si O O O O Hf O O Hf O O O O O O O Hf O O O O O O Hf O O O O Hf O O O Hf Hf O O Hf Hf O O O O O O O O Hf O Hf O Hf Hf O Hf O Hf O Hf O Hf Hf O Hf O O Hf O Hf Hf O O Hf O Hf O Gd O Gd O Gd O Gd O O", "tags": "1110101000100111000001001001111110110001010111110001001000010100101100101222221122111122212121221122121111222111111212221222212121112121222112111111111111", "positions_angstrom": [[0.194, 4.774, 12.398], [0.504, 8.142, 10.916], [5.116, 3.112, 12.556], [10.174, 3.996, 5.328], [5.731, 1.798, 11.787], [6.128, 1.006, 5.806], [5.589, 1.823, 10.176], [4.032, 7.667, 8.429], [0.287, 7.834, 7.644], [8.171, 8.088, 7.993], [4.817, 0.581, 12.311], [9.475, 1.37, 5.719], [5.433, 10.312, 6.7], [3.081, 4.136, 9.62], [9.961, 8.92, 9.949], [8.669, 9.996, 12.464], [9.619, 8.668, 8.394], [2.504, 10.096, 6.962], [2.319, 4.42, 5.706], [2.261, 8.677, 6.16], [0.765, 8.012, 6.099], [7.178, 6.741, 10.223], [1.303, 0.606, 6.589], [10.314, 9.224, 5.489], [8.154, 4.485, 11.741], [5.412, 8.695, 6.383], [7.575, 3.194, 5.63], [0.55, 5.184, 10.854], [3.751, 9.946, 11.838], [4.43, 4.486, 10.46], [7.318, 5.92, 11.634], [8.486, 0.834, 11.464], [10.26, 4.133, 9.9], [4.936, 7.294, 7.125], [4.637, 4.633, 12.06], [9.17, 4.98, 12.986], [6.409, 2.52, 7.932], [6.594, 1.3, 8.993], [6.242, 6.45, 7.572], [9.932, 1.52, 11.428], [8.523, 5.543, 8.552], [9.857, 9.429, 13.474], [10.264, 0.127, 6.373], [7.904, 0.797, 9.884], [9.246, 4.529, 14.524], [2.337, 0.069, 11.376], [5.841, 5.72, 12.254], [8.27, 6.474, 12.934], [9.132, 2.937, 6.036], [0.816, 5.0, 5.96], [6.099, 10.469, 8.183], [2.001, 8.022, 10.314], [6.217, 2.586, 6.307], [9.75, 4.507, 8.426], [10.393, 6.645, 10.78], [9.269, 3.171, 7.641], [0.504, 5.069, 7.558], [4.152, 6.164, 6.249], [0.719, 6.55, 5.396], [4.318, 9.181, 10.511], [3.755, 4.588, 6.479], [2.042, 5.234, 10.273], [2.544, 9.824, 8.554], [3.454, 4.271, 8.043], [0.415, 8.715, 12.423], [7.463, 6.754, 8.565], [4.034, 9.497, 17.101], [7.274, 1.635, 12.229], [3.888, 0.28, 6.559], [4.923, 3.544, 5.981], [3.222, 8.648, 9.447], [9.679, 10.195, 7.836], [9.264, 7.719, 19.107], [2.709, 2.504, 20.652], [10.483, 2.495, 20.847], [4.113, 7.745, 21.142], [2.741, 0.747, 22.603], [7.993, 0.747, 22.603], [5.084, 4.406, 17.194], [3.417, 5.048, 12.989], [10.477, 5.992, 20.851], [7.987, 4.246, 22.618], [6.341, 2.89, 17.816], [1.347, 4.279, 18.006], [1.262, 2.687, 15.646], [1.438, 7.75, 17.938], [9.36, 4.242, 21.142], [2.737, 4.244, 22.613], [0.302, 0.74, 22.662], [3.766, 2.659, 16.979], [2.7, 5.99, 20.655], [4.727, 4.369, 15.255], [7.95, 5.99, 20.657], [2.711, 9.416, 18.514], [7.96, 2.506, 20.657], [10.484, 9.49, 20.843], [3.803, 0.783, 19.044], [3.853, 4.281, 19.007], [1.451, 2.495, 22.234], [7.99, 7.743, 22.608], [9.589, 6.136, 16.814], [5.548, 7.75, 22.672], [2.534, 6.071, 18.539], [8.164, 2.337, 18.433], [4.517, 0.701, 15.136], [8.896, 4.252, 18.913], [4.113, 4.246, 21.142], [6.702, 2.498, 22.239], [5.23, 9.494, 20.85], [3.738, 5.983, 17.028], [9.371, 0.798, 19.072], [6.77, 5.584, 17.099], [2.213, 8.306, 15.336], [1.264, 5.819, 15.498], [2.414, 2.714, 9.944], [0.298, 7.743, 22.667], [4.003, 9.256, 15.033], [5.553, 0.746, 22.664], [9.365, 7.741, 21.139], [5.546, 4.246, 22.671], [8.569, 9.492, 18.305], [4.119, 0.748, 21.138], [2.738, 7.743, 22.609], [6.697, 5.995, 22.242], [5.234, 2.499, 20.849], [2.486, 2.576, 18.47], [5.226, 5.998, 20.856], [0.441, 7.715, 16.094], [2.707, 9.493, 20.654], [1.413, 1.766, 11.381], [8.269, 6.123, 18.359], [0.001, 0.131, 14.393], [1.45, 9.49, 22.234], [7.595, 8.063, 17.232], [7.959, 9.493, 20.655], [0.105, 4.299, 16.133], [0.296, 4.242, 22.668], [9.37, 0.742, 21.137], [6.7, 9.495, 22.236], [2.119, 2.394, 12.989], [7.245, 0.439, 17.788], [1.446, 5.99, 22.238], [1.578, 0.813, 17.745], [0.201, 0.994, 16.221], [9.416, 2.451, 16.783], [3.511, 2.619, 14.542], [10.088, 9.574, 16.945], [7.345, 7.076, 15.374], [3.704, 7.732, 19.118], [5.196, 0.92, 17.293], [9.477, 8.254, 14.608], [3.424, 6.184, 14.818], [5.27, 7.709, 14.999], [3.591, 8.985, 13.1]]}, "structure_after_r2SCAN": {"cell_angstrom": [10.5, 10.5, 28.0], "elements": "O Si O O Si O O O O O O O Si Si O O Si Si O O Si O O O O O O Si Si O Si Si O Si Si Si O Si O O O Si Si O O O O O Si Si O O Si Si O O O O O O Si O O O O Si O O O O Si O O O O Hf O O Hf O O O O O O O Hf O O O O O O Hf O O O O Hf O O O Hf Hf O O Hf Hf O O O O O O O O Hf O Hf O Hf Hf O Hf O Hf O Hf O Hf Hf O Hf O O Hf O Hf Hf O O Hf O Hf O Gd O Gd O Gd O Gd O O", "tags": "1110101000100111000001001001111110110001010111110001001000010100101100101222221122111122212121221122121111222111111212221222212121112121222112111111111111", "positions_angstrom": [[0.144, 4.862, 12.404], [0.533, 8.153, 10.887], [5.126, 3.112, 12.506], [10.174, 3.996, 5.328], [5.739, 1.764, 11.79], [6.128, 1.006, 5.806], [5.571, 1.771, 10.181], [4.032, 7.667, 8.429], [0.287, 7.834, 7.644], [8.171, 8.088, 7.993], [4.92, 0.468, 12.314], [9.475, 1.37, 5.719], [5.433, 10.312, 6.7], [3.069, 4.087, 9.592], [9.984, 8.934, 9.936], [8.671, 10.05, 12.34], [9.619, 8.668, 8.394], [2.504, 10.096, 6.962], [2.319, 4.42, 5.706], [2.261, 8.677, 6.16], [0.765, 8.012, 6.099], [7.129, 6.795, 10.186], [1.303, 0.606, 6.589], [10.314, 9.224, 5.489], [8.096, 4.578, 11.745], [5.412, 8.695, 6.383], [7.575, 3.194, 5.63], [0.544, 5.18, 10.854], [3.823, 9.868, 11.799], [4.434, 4.432, 10.407], [7.258, 6.003, 11.597], [8.505, 0.906, 11.39], [10.236, 4.137, 9.908], [4.936, 7.294, 7.125], [4.636, 4.623, 11.993], [9.122, 5.145, 12.947], [6.409, 2.52, 7.932], [6.594, 1.3, 8.993], [6.242, 6.45, 7.572], [9.952, 1.569, 11.333], [8.523, 5.543, 8.552], [9.893, 9.601, 13.347], [10.264, 0.127, 6.373], [7.926, 0.841, 9.832], [9.165, 4.832, 14.508], [2.428, 0.045, 11.375], [5.772, 5.784, 12.193], [8.231, 6.647, 12.81], [9.132, 2.937, 6.036], [0.816, 5.0, 5.96], [6.099, 10.469, 8.183], [2.038, 8.009, 10.31], [6.217, 2.586, 6.307], [9.75, 4.507, 8.426], [10.428, 6.66, 10.732], [9.269, 3.171, 7.641], [0.504, 5.069, 7.558], [4.152, 6.164, 6.249], [0.719, 6.55, 5.396], [4.383, 9.16, 10.449], [3.755, 4.588, 6.479], [2.041, 5.165, 10.289], [2.544, 9.824, 8.554], [3.454, 4.271, 8.043], [0.452, 8.787, 12.368], [7.463, 6.754, 8.565], [4.138, 9.845, 16.876], [7.302, 1.692, 12.187], [3.888, 0.28, 6.559], [4.923, 3.544, 5.981], [3.237, 8.648, 9.431], [9.679, 10.195, 7.836], [9.336, 8.122, 18.832], [2.753, 2.901, 20.345], [10.528, 2.893, 20.54], [4.157, 8.143, 20.835], [2.786, 1.144, 22.296], [8.037, 1.145, 22.297], [5.152, 4.804, 16.924], [3.377, 5.017, 12.891], [10.521, 6.39, 20.544], [8.031, 4.644, 22.311], [6.408, 3.295, 17.548], [1.415, 4.645, 17.76], [1.28, 3.058, 15.401], [1.49, 8.109, 17.749], [9.404, 4.64, 20.836], [2.781, 4.642, 22.306], [0.347, 1.138, 22.355], [3.82, 3.086, 16.72], [2.745, 6.387, 20.348], [4.886, 4.793, 14.995], [7.995, 6.388, 20.35], [2.763, 9.767, 18.232], [8.004, 2.904, 20.35], [10.528, 9.888, 20.536], [3.839, 1.183, 18.753], [3.909, 4.682, 18.726], [1.495, 2.892, 21.928], [8.034, 8.141, 22.301], [9.69, 6.482, 16.653], [5.593, 8.148, 22.365], [2.614, 6.442, 18.257], [8.223, 2.729, 18.153], [4.434, 1.071, 14.903], [8.973, 4.635, 18.635], [4.157, 4.644, 20.835], [6.746, 2.896, 21.932], [5.274, 9.892, 20.544], [3.772, 6.349, 16.715], [9.42, 1.188, 18.794], [6.816, 5.974, 16.92], [2.202, 8.801, 15.228], [1.316, 6.196, 15.264], [2.411, 2.643, 9.802], [0.343, 8.141, 22.36], [4.025, 9.626, 14.866], [5.597, 1.144, 22.358], [9.409, 8.139, 20.832], [5.59, 4.644, 22.364], [8.615, 9.882, 18.045], [4.163, 1.146, 20.832], [2.782, 8.141, 22.303], [6.741, 6.393, 21.936], [5.278, 2.896, 20.542], [2.55, 2.938, 18.2], [5.271, 6.396, 20.549], [0.485, 8.058, 15.937], [2.752, 9.891, 20.347], [1.436, 1.697, 11.236], [8.325, 6.523, 18.14], [0.019, 0.381, 14.162], [1.494, 9.888, 21.928], [7.668, 8.422, 17.016], [8.004, 9.891, 20.348], [0.166, 4.68, 15.991], [0.34, 4.64, 22.362], [9.414, 1.14, 20.83], [6.744, 9.893, 21.93], [2.113, 2.491, 12.752], [7.343, 0.844, 17.469], [1.49, 6.388, 21.932], [1.662, 1.188, 17.421], [0.247, 1.342, 15.956], [9.506, 2.811, 16.554], [3.411, 3.039, 14.375], [10.146, 9.958, 16.721], [7.372, 7.366, 15.162], [3.773, 8.108, 18.821], [5.27, 1.32, 17.006], [9.484, 8.491, 14.499], [3.511, 6.598, 14.475], [5.348, 8.133, 14.864], [3.63, 8.825, 13.002]]}, "run_times": ["melt and quench of 2 cells with the learned potential PET-MAD, 64 runs (154 atoms): 1,945 to 4,539 s each on 4 vCPUs (AMD EPYC, Intel Xeon).", "r²SCAN relaxation in VASP, 128 runs (154 atoms): 628 to 22,147 s each on 16 vCPUs (AMD EPYC, Intel Xeon).", "HSE06 single point in VASP, 4 runs (154 atoms): 990 to 1,889 s each on 16 vCPUs (AMD EPYC)."]}